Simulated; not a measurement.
{"formula": "NaCaLaF6", "space_group": "P3", "property": "band gap under pressure", "method": {"name": "r²SCAN, from cells of slightly less and more volume with the shape and atoms relaxed, at 0 K", "program": "dft", "known_error": "In our tests of r²SCAN on nine mostly stiff crystals without moments, the gap's dE/d ln V was on average 1.0 eV from the measured one and its dE/dP 7 meV per GPa, though a soft crystal's error per GPa can be many times that."}, "notes": ["The remaining notes are on the crystal's structure and ground state.", "The gap of a halide in r²SCAN is typically 25 to 35% too narrow, by our tests."], "structure": {"cell": {"a": 6.055, "c": 3.758}, "sites": [["Na", "1a", 0, 0, 0], ["Ca", "1b", "1/3", "2/3", 0.2364], ["La", "1c", "2/3", "1/3", 0.7195], ["F", "3d", 0.0871, 0.7022, 0.7325], ["F", "3d", 0.3886, 0.0794, 0.2222]], "relaxed_in": "r²SCAN", "starting_structure": "a calculated one from the Materials Project"}, "values": {"gap_slope_with_pressure_meV_per_GPa": 36.5, "gap_slope_with_log_volume_eV": -2.86, "least_direct_gap_slope_with_log_volume_eV": -2.63, "hydrostatic_bulk_modulus_GPa": 78.5}, "ground_state": {"method": "r²SCAN", "program": "dft", "energy_above_hull_meV_per_atom": 1, "band_gap_eV": 7.45, "magnetic_order": "none"}, "notes_on_the_results": {"notes": ["With 2% less and more volume (steps of 0.02 in ln V), and the shape and atoms relaxed, the pressure changes by +1.64 and −1.50 GPa, which is a bulk modulus of 78.5 GPa. Each 1% of volume changes a by 0.37% and c by 0.26%.", "The r²SCAN gap changes by +56 meV when squeezed and by −59 meV when stretched, so dE/d ln V is −2.86 eV and dE/dP is 36.5 meV per GPa.", "The least direct gap changes by +51 meV when squeezed and by −55 meV when stretched, so its dE/d ln V is −2.63 eV and its dE/dP is 33.5 meV per GPa."]}, "run_times": {"this_property": ["r²SCAN relaxation in a fixed cell, 5 runs (9 atoms, 288 k-points): from 8 s (1 step) to 22 s (3 steps) on 16 vCPUs (Intel Xeon), summing to 75 s.", "r²SCAN single point with band energies, 3 runs (9 atoms, 72 k-points): from 11 s (bands at 52 k-points) to 15 s (bands at 51 k-points) on 4 vCPUs (Intel Xeon), summing to 39 s.", "Together these used 23 vCPU-minutes."]}}